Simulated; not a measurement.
{"formula": "ZnInRhO4", "space_group": "Imma", "property": "elastic stiffness", "method": {"name": "r²SCAN, from the stresses under strains of about 1% with the atoms relaxed, at 0 K", "program": "dft", "known_error": "In our tests of r²SCAN on semiconductors and insulators without moments, the bulk modulus was typically 6% from the measured one (167 crystals), and the shear modulus 4%, mostly too high (57)."}, "notes": ["The constants are the independent ones, in Voigt's notation, with x along a and y in the plane of a and b.", "The first three moduli are a polycrystal's, as Hill's means of Reuss's and Voigt's bounds, and they give the sound speeds and the Debye temperature. The hydrostatic bulk modulus is a single crystal's, in the limit of zero pressure. The minimum conductivity is Cahill's estimate of what vibrations alone would carry in the same solid fully disordered, at high temperature, and isn't the crystal's.", "An elastically stable crystal can still have unstable vibrations.", "The remaining notes are on the crystal's structure and ground state.", "The gap of an oxide of Zn, Cd, In or tetravalent Sn in r²SCAN is often half the real one."], "structure": {"cell": {"a": 6.138, "b": 6.215, "c": 8.686}, "sites": [["Zn", "4e", 0, 0.25, 0.6192], ["In", "4a", 0, 0, 0], ["Rh", "4c", 0.25, 0.25, 0.25], ["O", "8h", 0, 0.0243, 0.2501], ["O", "8i", 0.2402, 0.25, 0.0122]], "relaxed_in": "r²SCAN", "starting_structure": "a calculated one from the Alexandria database"}, "values": {"bulk_modulus_GPa": 173, "shear_modulus_GPa": 58.2, "young_modulus_GPa": 157, "poisson_ratio": 0.35, "elastically_stable": true, "elastic_constants_GPa": {"C11": 270, "C12": 117, "C13": 140, "C22": 262, "C23": 137, "C33": 235, "C44": 59.5, "C55": 59.5, "C66": 51.0}, "density_g_per_cm3": 6.96, "hydrostatic_bulk_modulus_GPa": 173, "bulk_modulus_bounds_GPa": [173, 173], "shear_modulus_bounds_GPa": [57.6, 58.8], "universal_anisotropy_index": 0.11, "bulk_over_shear_modulus": 2.97, "young_moduli_along_x_y_z_GPa": [179, 176, 134], "linear_compressibilities_along_x_y_z_per_TPa": [1.8, 1.93, 2.06], "longitudinal_sound_speed_km_per_s": 6.0, "transverse_sound_speed_km_per_s": 2.89, "mean_sound_speed_km_per_s": 3.25, "debye_temperature_K": 425, "minimum_lattice_thermal_conductivity_W_per_m_K": 1.3}, "ground_state": {"method": "r²SCAN", "program": "dft", "energy_above_hull_meV_per_atom": 30, "magnetic_order": "none"}, "run_times": {"this_property": ["r²SCAN relaxation in a fixed cell for the elastic constants, 7 runs (14 atoms, 5×5×5 k-mesh): from 7 s (2 steps) to 14 s (5 steps) on 16 vCPUs (AMD EPYC), summing to 85 s."]}}